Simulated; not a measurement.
{"formula": "Na2Bi(AsO4)(CO3)", "space_group": "P2_1/m", "property": "electric field gradients and quadrupole couplings", "method": {"name": "r²SCAN", "program": "dft", "known_error": "In our tests on 74 crystals, 83 quadrupole couplings of various elements lay typically 10% from the measured ones, and within 25% four times in five, though small ones can be far off."}, "notes": ["The gradients are for atoms at rest. Vzz is the tensor's principal value of largest size. A coupling is the size of eQVzz/h, for the isotope's tabulated quadrupole moment Q (Stone, IAEA, INDC(NDS)-0833, 2021, and for Bi arXiv:2503.19488). A site's number counts its element's sites in the structure's order. The gradients are calculated with harder PAW data than usual, which can change the gradients at elements other than Bi by about a tenth.", "Spin–orbit coupling is left out, which can move the gradients at and beside Bi. In our tests it moved some heavy elements' by next to nothing, and Bi's in Bi₂Se₃ by over half.", "The remaining notes are on the crystal's structure and ground state.", "With spin–orbit coupling a gap in r²SCAN is usually too narrow, so it needn't be nearer the real one than the gap without."], "values": {"sites": {"Na": {"Vzz_1e21_V_per_m2": -0.62, "asymmetry": 0.77, "isotope": "23Na", "quadrupole_coupling_size_MHz": 1.56, "highest_NQR_line_MHz": 0.851}, "Bi": {"Vzz_1e21_V_per_m2": -21.8, "asymmetry": 0.1, "Vzz_axis": "towards a neighbouring O", "isotope": "209Bi", "quadrupole_coupling_size_MHz": 223, "highest_NQR_line_MHz": 37.1}, "C": {"Vzz_1e21_V_per_m2": 4.01, "asymmetry": 0.47}, "As": {"Vzz_1e21_V_per_m2": -5.35, "asymmetry": 0.68, "isotope": "75As", "quadrupole_coupling_size_MHz": 40.2, "highest_NQR_line_MHz": 21.6}, "O1": {"Vzz_1e21_V_per_m2": 11.5, "asymmetry": 0.08, "isotope": "17O", "quadrupole_coupling_size_MHz": 7.13, "highest_NQR_line_MHz": 2.14}, "O2": {"Vzz_1e21_V_per_m2": -13.2, "asymmetry": 0.65, "isotope": "17O", "quadrupole_coupling_size_MHz": 8.15, "highest_NQR_line_MHz": 2.29}, "O3": {"Vzz_1e21_V_per_m2": 12.6, "asymmetry": 0.01, "isotope": "17O", "quadrupole_coupling_size_MHz": 7.78, "highest_NQR_line_MHz": 2.34}, "O4": {"Vzz_1e21_V_per_m2": 11.2, "asymmetry": 0.44, "isotope": "17O", "quadrupole_coupling_size_MHz": 6.94, "highest_NQR_line_MHz": 2.01}, "O5": {"Vzz_1e21_V_per_m2": 10.6, "asymmetry": 0.69, "isotope": "17O", "quadrupole_coupling_size_MHz": 6.56, "highest_NQR_line_MHz": 1.83}, "O6": {"Vzz_1e21_V_per_m2": 12.1, "asymmetry": 0.33, "isotope": "17O", "quadrupole_coupling_size_MHz": 7.47, "highest_NQR_line_MHz": 2.19}}}, "structure": {"cell": {"a": 5.38, "b": 7.096, "c": 9.473, "beta": 90.98}, "sites": [["Na", "4f", 0.2529, 0.0093, 0.2051], ["Bi", "2e", 0.1971, 0.25, 0.6202], ["C", "2e", 0.2478, 0.25, 0.9088], ["As", "2e", 0.7282, 0.25, 0.3934], ["O", "2e", 0.0342, 0.25, 0.8383], ["O", "2e", 0.2591, 0.25, 0.0398], ["O", "2e", 0.4236, 0.25, 0.3578], ["O", "2e", 0.4443, 0.25, 0.829], ["O", "2e", 0.7733, 0.25, 0.574], ["O", "4f", 0.1237, 0.5601, 0.6723]], "relaxed_in": "r²SCAN", "starting_structure": "a calculated one from the Materials Project"}, "ground_state": {"method": "r²SCAN", "program": "dft", "energy_above_hull_meV_per_atom": 15, "magnetic_order": "none"}, "notes_on_the_results": {"notes": ["By Löwdin's projections, Bi's p orbital along the axis of Vzz holds 0.57 electrons, and the two across it 0.50 each on average. These counts move charge from anions to cations, so they compare only between sites with like neighbours, and to about 0.03 electron. In our tests an imbalance of under 0.2 electron followed the gradient poorly.", "The remaining notes are on the crystal's structure and ground state.", "Without spin–orbit coupling, a wide gap in r²SCAN of an oxide of Bi is typically within about 10% of the measured edge of absorption."]}, "run_times": {"this_property": ["r²SCAN single point with electric field gradients (24 atoms, 120 k-points, 800 eV cutoff): 38 s on 16 vCPUs (Intel Xeon).", "r²SCAN single point (24 atoms, 120 k-points): 16 s on 16 vCPUs (Intel Xeon).", "Together these used 14 vCPU-minutes."]}}